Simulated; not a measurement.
{"formula": "Th2Zn17", "space_group": "R-3m", "property": "relaxed structure and formation energy", "method": {"name": "r²SCAN", "program": "our DFT code", "known_error": "On alloys and other crystals with few anions or none in our tests, it missed measured formation enthalpies by 0.05 eV per atom and volumes by 1.5% on average. Its competing phases and elements may have used any of our builds. Put on one zero, their energies agreed within 0.13 meV per atom in nine of ten, but about one magnetic run in fifty ended in another state."}, "notes": ["A learned potential took the relaxation's first steps, and DFT finished it. No distortion of lower symmetry was looked for, except any that an order of spins or orbitals brings, so the crystal may be unstable against one.", "The values with spin–orbit coupling rest on a further run, with no atom moved. All the others leave it out. In our tests on ThN and ThTe, the coupling raised the formation energy by 0.01 eV per atom in our DFT code, but by 0.06 and 0.03 in VASP.", "The hull is built from a list of measured and predicted phases of these elements, in the same method. Most of those were relaxed by a learned potential and then loosely by DFT, which in a few left the potential's cell as it was.", "In our tests the cohesive energies of Th to Cm missed by up to 1 eV per atom.", "The states at the Fermi level are averaged over about 0.1 eV.", "A label such as Zn1 counts that element's sites, in the structure's order.", "The formation energy is relative to fcc Th and hcp Zn.", "Thorium has no stable isotope, so this crystal is radioactive."], "values": {"formation_energy_eV_per_atom": -0.26, "energy_above_hull_meV_per_atom": 0, "cohesive_energy_eV_per_atom": 2.2, "band_gap_eV": 0.0, "states_at_fermi_level_per_eV_per_atom": 0.21, "unenhanced_sommerfeld_coefficient_mJ_per_K2_per_mol_of_atoms": 0.49, "density_g_per_cm3": 8.63, "volume_Å3_per_atom": 15.95, "magnetic_order": "none", "formation_energy_with_spin_orbit_eV_per_atom": -0.26, "band_gap_with_spin_orbit_eV": 0.0, "states_at_fermi_level_with_spin_orbit_per_eV_per_atom": 0.21, "dimensions_of_bonding": 3, "is_polar": false, "nearest_neighbours_Å": {"Zn–Zn": 2.56, "Th–Zn": 3.13}, "neighbours": {"Th": "19 Zn at 3.13 to 3.42 Å", "Zn1": "13 Zn at 2.57 to 2.90 Å and 1 Th at 3.13 Å", "Zn2": "10 Zn (4 at 2.56, 4 at 2.62 and 2 at 2.74 Å) and 2 Th at 3.42 Å [icosahedron]", "Zn3": "10 Zn at 2.56 to 2.90 Å and 2 Th at 3.20 Å [distorted icosahedron]", "Zn4": "9 Zn at 2.56 to 2.84 Å and 3 Th (1 at 3.20, 1 at 3.35 and 1 at 3.42 Å) [distorted icosahedron]"}, "lowest_mixture_of_other_formulas": [{"formula": "ThZn11", "space_group": "I4_1/amd", "share_of_atoms": 0.812, "formation_energy_eV_per_atom": -0.217, "structure_is_by_analogy": true}, {"formula": "ThZn4", "space_group": "I4/mmm", "share_of_atoms": 0.188, "formation_energy_eV_per_atom": -0.335, "structure_is_from": "the Materials Project"}], "energy_above_that_mixture_meV_per_atom": -21}, "measured": ["Measured at an unlisted temperature: a = 9.030 Å and c = 13.200 Å (Kristallografiya 1, 634, 1956; COD 1530334). The relaxed volume is 2.5% smaller. Only the cell is compared, since that entry's coordinates are uncertain.", "The measured melting point is 1288 K, in a sealed crucible, by thermal analysis (Chiotti and Gill, “Phase Diagram and Thermodynamic Properties of the Thorium-Zinc System”).", "Measured: volume 16.35 Å³/atom (diffraction)."], "structure": {"cell": {"a": 8.959, "c": 13.078}, "sites": [["Th", "6c", 0, 0, 0.3377], ["Zn", "6c", 0, 0, 0.0983], ["Zn", "9d", 0.5, 0, 0.5], ["Zn", "18f", 0.2904, 0, 0], ["Zn", "18h", 0.1636, 0.8364, 0.487]], "relaxed_in": "r²SCAN", "before_relaxation": {"source": "a calculated one from the Materials Project", "space_group": "R-3m", "cell": {"a": 8.959, "c": 13.095}, "sites": [["Th", "6c", 0, 0, 0.3376], ["Zn", "6c", 0, 0, 0.0988], ["Zn", "9d", 0.5, 0, 0.5], ["Zn", "18f", 0.2911, 0, 0], ["Zn", "18h", 0.1632, 0.8368, 0.487]]}}, "notes_on_the_results": {"notes": ["Another structure of this formula, one from the Materials Project in space group P6_3/mmc, lies 2 meV per atom above the crystal, which counts as a tie, and has nearly the same volume.", "The relaxed crystal is itself among the listed phases, one from the Materials Project, and the Materials Project or the COD lists a sample in its space group.", "No lower state came from starting with parallel or opposed spins.", "Its electrons could fill whole bands, but these overlap the next by at least 0.94 eV."]}, "run_times": {"relaxation_and_ground_state": ["The learned potential PET-MAD, first guess at the structure, which DFT may not use (19 atoms): 8 s on 4 vCPUs (AMD EPYC).", "Our DFT code, r²SCAN single point, 9 runs: from 9 s (19 atoms, 128 k-points, light settings) to 74 s (38 atoms, 64 k-points, spin-polarised, light settings) on 4 vCPUs, summing to 5.0 min.", "Our DFT code, r²SCAN single point, 2 runs (19 atoms): 12 s (112 k-points, spin-polarised, light settings) and 14 s (400 k-points) on 16 vCPUs.", "Our DFT code, r²SCAN single point (38 atoms, 64 k-points, spin-polarised, light settings): 3 s on one H100 GPU.", "Our DFT code, r²SCAN relaxation (19 atoms, 175 k-points, 5 steps): 26 s on 4 vCPUs (AMD EPYC 9R45).", "Our DFT code, r²SCAN single point with band energies (19 atoms, 175 k-points, bands at 98 k-points): 69 s on 4 vCPUs (Intel Xeon Platinum 8488C).", "Our DFT code, r²SCAN single point with density of states (19 atoms, 80 k-points, 640-point k-mesh for the density of states): 26 s on 4 vCPUs (Intel Xeon 6975P-C).", "Our DFT code, r²SCAN+SOC single point with density of states (19 atoms, 80 k-points, 640-point k-mesh for the density of states): 38 s on 16 vCPUs (AMD EPYC).", "Together these used 46 vCPU-minutes and 3 s of an H100."]}}